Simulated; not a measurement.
{"formula": "CeCr6S8", "space_group": "R-3", "property": "Bader charges", "method": {"name": "r²SCAN, with Bader's analysis of the density", "program": "our DFT code", "known_error": "In our tests on over 100 crystals, our DFT code's and VASP's mean charges of an element differed by 0.01 e in the median, and by about 0.3 e at most, in perchlorates, where our DFT code's match a calculation with all the electrons."}, "notes": ["Sites are numbered by element in the order of the structure's list, and are given only where an element's atoms differ by 0.05 e or more.", "A Bader charge is not an oxidation state: in a salt it's usually smaller, and in an alloy it also counts how the atoms share the space.", "Our own script averages the atoms' charges, and gives any maximum of the density on a bond between two like atoms of a non-metal or metalloid to those atoms.", "The remaining notes are on the crystal's structure and ground state.", "r²SCAN leaves the 4f electron of trivalent Ce at the Fermi level, which can make an insulator a metal. A partly filled 4f shell has several states in r²SCAN, and a calculation can end in one that is up to 0.1 eV per atom above the lowest.", "r²SCAN can give a metal moments that are too large, or that the real one lacks, and can choose the wrong order.", "r²SCAN's large moments on Cr made several metals' volumes over 5% too large in our tests.", "r²SCAN puts the magnetic metals Cr, Fe and Co too low in energy beside many of their compounds, so this crystal's energy above the hull may be too high."], "caution": "Some of these results are doubtful; see the notes after them.", "structure": {"cell": {"a": 9.181, "c": 11.348}, "sites": [["Ce", "3a", 0, 0, 0], ["Cr", "18f", 0.0219, 0.194, 0.3932], ["S", "6c", 0, 0, 0.2502], ["S", "18f", 0.0147, 0.3904, 0.2506]], "relaxed_in": "r²SCAN", "starting_structure": "a guess, made by putting other elements into another crystal's structure, and relaxing or resizing it with learned potentials"}, "values": {"mean_charges_e": null}, "ground_state": {"method": "r²SCAN", "program": "our DFT code", "energy_above_hull_meV_per_atom": 41, "magnetic_order": "antiferromagnetic"}, "notes_on_the_results": {"notes": ["A run for this analysis departs from the ground state's: a moment differs by 2.06 μB. So one of the two isn't converged, or they are in different states. For that reason its figures, which follow, don't count as the crystal's values.", "Bader charges, in e, as each element's mean: Ce +1.96, Cr +1.15 and S −1.10.", "Where an element's atoms differ, their charges by site are: Cr +1.11 to +1.17, S1 −1.05 and S2 −1.12.", "The atoms' regions have mean volumes, in Å³, of: Ce 21.4, Cr 10.7 and S 23.8.", "The remaining notes are on the crystal's structure and ground state.", "In its magnetic order, a distortion strains the crystal by up to 1.2% and shifts atoms by up to 0.08 Å, which is averaged out in the structure that is given.", "The ground state's bands, in r²SCAN, touch or overlap only slightly, and that functional can close a real gap."]}, "run_times": {"this_property": ["Our DFT code, r²SCAN single point with Bader charges, with its SCF unconverged (30 atoms, 6×6×6 k-mesh, spin-polarised): 27 min on 16 vCPUs (AMD EPYC).", "Our DFT code, r²SCAN single point with Bader charges (30 atoms, 6×6×6 k-mesh, spin-polarised): 2.5 h on 32 vCPUs (Intel Xeon).", "Together these used 88 vCPU-hours."]}}